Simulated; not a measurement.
{"formula": "SrBi7Ti6O24", "space_group": "P1", "property": "band gap and magnetic moments under pressure", "method": {"name": "r²SCAN, from cells of slightly less and more volume with the shape and atoms relaxed, at 0 K", "program": "dft", "known_error": "In our tests of r²SCAN on nine mostly stiff crystals without moments, the gap's dE/d ln V was on average 1.0 eV from the measured one and its dE/dP 7 meV per GPa, though a soft crystal's error per GPa can be many times that, and those tests say nothing of a magnet's slopes."}, "notes": ["The slopes leave out spin–orbit coupling, which can change them.", "The remaining notes are on the crystal's structure and ground state.", "r²SCAN can choose the wrong magnetic order, or give one to a crystal that really has none."], "caution": "Some of these results are doubtful; see the notes after them.", "values": {"gap_slope_with_pressure_meV_per_GPa": -24.2, "gap_slope_with_log_volume_eV": 2.08, "least_direct_gap_slope_with_log_volume_eV": 0.27, "log_moment_slope_with_log_volume": null, "hydrostatic_bulk_modulus_GPa": 86.0}, "structure": {"cell": {"a": 5.39, "b": 5.405, "c": 17.007, "alpha": 81.05, "beta": 89.74, "gamma": 89.83}, "sites": [["Sr", "1a", -0.001, -0.0035, 0.0032], ["Bi", "1a", 0.0168, 0.9006, 0.3026], ["Bi", "1a", 0.4796, 0.3955, 0.3038], ["Bi", "1a", 0.4875, 0.6748, 0.7391], ["Bi", "1a", 0.5196, 0.5077, 0.0253], ["Bi", "1a", 0.5152, 0.8249, 0.4554], ["Bi", "1a", 0.9727, 0.3275, 0.4565], ["Bi", "1a", 0.9943, 0.1473, 0.749], ["Ti", "1a", 0.0027, 0.4221, 0.1369], ["Ti", "1a", 0.4814, 0.1836, 0.6199], ["Ti", "1a", 0.4864, 0.0587, 0.8759], ["Ti", "1a", 0.4872, 0.9343, 0.1377], ["Ti", "1a", 0.9973, 0.5543, 0.8775], ["Ti", "1a", 0.9922, 0.674, 0.6191], ["O", "1a", 0.0306, 0.3614, 0.2409], ["O", "1a", 0.0749, 0.565, 0.7516], ["O", "1a", 0.182, 0.3613, 0.621], ["O", "1a", 0.1826, 0.84, 0.8743], ["O", "1a", 0.2376, 0.5929, 0.3784], ["O", "1a", 0.2425, 0.6866, 0.1062], ["O", "1a", 0.2532, 0.0932, 0.3781], ["O", "1a", 0.2424, 0.19, 0.1044], ["O", "1a", 0.275, 0.321, 0.8866], ["O", "1a", 0.2849, 0.8639, 0.6246], ["O", "1a", 0.4186, 0.0794, 0.7506], ["O", "1a", 0.455, 0.8798, 0.2415], ["O", "1a", 0.5316, 0.9429, 0.9823], ["O", "1a", 0.5612, 0.2271, 0.517], ["O", "1a", 0.6987, 0.758, 0.844], ["O", "1a", 0.7302, 0.6727, 0.1168], ["O", "1a", 0.7006, 0.4275, 0.6582], ["O", "1a", 0.7358, 0.5893, 0.3782], ["O", "1a", 0.7517, 0.0905, 0.378], ["O", "1a", 0.7609, 0.9142, 0.6555], ["O", "1a", 0.7382, 0.1868, 0.1136], ["O", "1a", 0.7802, 0.2537, 0.8572], ["O", "1a", 0.9266, 0.7213, 0.5154], ["O", "1a", 0.9325, 0.5067, 0.9848]], "relaxed_in": "r²SCAN", "starting_structure": "a guess, made by putting other elements into another crystal's structure, and relaxing or resizing it with learned potentials"}, "ground_state": {"method": "r²SCAN", "program": "dft", "energy_above_hull_meV_per_atom": 18, "band_gap_eV": 0.24, "band_gap_with_spin_orbit_eV": 0.24, "magnetic_order": "ferromagnetic", "kind_of_order_is_decided_in_this_method": false}, "notes_on_the_results": {"notes": ["With 1% less and more volume (steps of 0.01 in ln V), and the shape and atoms relaxed, in the same magnetic order, the pressure changes by +0.89 and −0.83 GPa, which is a bulk modulus of 86.0 GPa. Each 1% of volume changes a by 0.20%, b by 0.29% and c by 0.51%, and the angles too.", "The r²SCAN gap changes by −21 meV when squeezed and by +20 meV when stretched, so dE/d ln V is 2.08 eV and dE/dP is −24.2 meV per GPa.", "The least direct gap changes by −3 meV when squeezed and by +2 meV when stretched, so its dE/d ln V is 0.27 eV and its dE/dP is −3.2 meV per GPa.", "The moments are too weak for a slope, at 0.031 μB per atom. From the squeezed cell to the stretched one, the integral of the spin density's size is 0.031, 0.031 and 0.031 μB per atom.", "A slope of under 1 eV in the volume is within the method's error, so even its sign is unsure.", "The remaining notes are on the crystal's structure and ground state.", "The magnetic order is undecided, since the lowest states are too close to rank with confidence.", "The gap depends on the order: in r²SCAN and on the same k-points, another state, with opposed spins and no net moment, has a gap that is 0.22 eV wider.", "The ground state's band edges weren't searched for again with spin–orbit coupling, so its gap with that may be too wide.", "In r²SCAN, a gap as narrow as this crystal's is often half the real one, or less."]}, "run_times": {"this_property": ["r²SCAN relaxation in a fixed cell, 11 runs (38 atoms, 84 k-points, spin-polarised): from 5.5 min (4 steps) to 21 min (12 steps) on 16 vCPUs (Intel Xeon), summing to 2.2 h.", "r²SCAN single point with band energies, 3 runs (38 atoms, 84 k-points, bands at 186 k-points, spin-polarised): 4.0 to 11 min each on 16 vCPUs (Intel Xeon), summing to 22 min.", "Together these used 42 vCPU-hours."]}}